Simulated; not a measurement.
{"formula": "Li2TaNbO6", "space_group": "P4mm", "property": "quasiparticle band gap", "method": {"name": "G₀W₀ from r²SCAN, without phonons or spin–orbit coupling, but for the values that name the coupling", "program": "dft", "known_error": "In our tests on 47 oxides of early transition metals, G₀W₀ from r²SCAN was nearly always too wide: by 0.3 eV on average against ten band gaps, and by 1.2 against 37 edges of absorption. With Ti, V or Cr that is probably partly because our basis is incomplete."}, "notes": ["For the gap with spin–orbit coupling, each band edge is moved as the coupling moves it in r²SCAN.", "Excitons absorb light below this gap: by some tens of meV in a covalent semiconductor, by up to several tenths of an eV in an oxide, and by 1 to 4 eV where molecular ions or separate groups, such as NO₂⁻ or VO₄³⁻, hold them.", "The DFT code gives the quasiparticle levels, and our own scripts extrapolate them in plane waves and k-points and interpolate them onto a denser mesh of k-points."], "structure": {"cell": {"a": 5.526, "c": 4.07}, "sites": [["Li", "2c", 0.5, 0, 0], ["Ta", "1a", 0, 0, 0.2643], ["Nb", "1b", 0.5, 0.5, 0.2705], ["O", "1a", 0, 0, 0.7101], ["O", "1b", 0.5, 0.5, 0.7084], ["O", "4d", 0.25, 0.25, 0.1854]], "relaxed_in": "r²SCAN", "starting_structure": "a calculated one from the Alexandria database"}, "values": {"band_gap_eV": 4.09, "gap_type": "indirect", "valence_top_at": "A", "conduction_bottom_at": "Γ", "least_direct_gap_eV": 4.16, "least_direct_gap_at": "Z", "numerical_error_eV": 0.06, "quasiparticle_weight_at_valence_top": 0.75, "quasiparticle_weight_at_conduction_bottom": 0.8, "gap_between_the_same_states_in_r²SCAN_eV": 2.55, "gap_between_the_same_states_with_bare_exchange_eV": 13.0, "band_gap_with_spin_orbit_eV": 4.09, "valence_top_with_spin_orbit_at": "Z", "least_direct_gap_with_spin_orbit_eV": 4.15}, "ground_state": {"method": "r²SCAN", "program": "dft", "energy_above_hull_meV_per_atom": 91, "band_gap_eV": 2.55, "band_gap_with_spin_orbit_eV": 2.55, "magnetic_order": "none"}, "notes_on_the_results": {"notes": ["On 64 k-points, with the screening and the empty bands cut off at 100 eV, G₀W₀'s gap is an unconverged 3.76 eV. Extrapolating the mesh, from 16 and 64 points, changes that by 0.00 eV. Extrapolating the basis, by runs with harder PAW files and cutoffs of up to 400 eV on a coarser mesh, and by a remainder that is fitted to higher cutoffs in small cells, changes it by +0.34 eV. The numerical error is about ±0.06 eV, mostly from the basis.", "Spin–orbit coupling changes r²SCAN's gap by under 0.02 eV."]}, "run_times": {"this_property": ["G₀W₀@r²SCAN quasiparticle energies with their ground state, 5 runs (10 atoms): from 8 s (4 k-points, 316 bands, 100 eV screening cutoff) to 44 s (64 k-points, 316 bands, 100 eV screening cutoff) on 4 vCPUs (AMD EPYC), summing to 2.0 min.", "G₀W₀@r²SCAN quasiparticle energies with their ground state (10 atoms, 4 k-points, 2,299 bands, 400 eV screening cutoff): 52 s on 16 vCPUs (AMD EPYC).", "r²SCAN single point with band energies (10 atoms, 72 k-points, bands at 9 k-points): 6 s on 4 vCPUs (AMD EPYC).", "r²SCAN+SOC single point with band energies (10 atoms, 72 k-points, with a search for the band edges over many further k-points): 7 s on 16 vCPUs (AMD EPYC).", "Together these used 24 vCPU-minutes."]}}